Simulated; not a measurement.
{"formula": "BaPt3Ge2", "space_group": "C2/m", "property": "orbital make-up of the electronic states", "method": {"name": "r²SCAN, with Löwdin's projections of the states", "program": "our DFT code", "known_error": "In our tests on 61 crystals, our DFT code and VASP agreed within 0.05 eV on a centre and 1 point on a share nine times in ten, but another choice of orbitals often changes a share by 10 to 60% of itself, and typically moves a centre by 0.1 eV, or by 0.3 for an early metal's d and 0.7 for a metal's p."}, "notes": ["Our DFT code projects the states on free atoms' orbitals, made orthogonal by Löwdin's method, and our own script averages over energy, so counts and shares are approximate.", "A shell's centre is the mean energy of the middle 80% of its filled states, over all its element's atoms, and its marks are the means around their 10% and 90% points. Its count includes its share of the bonds, so a formally empty shell has one too.", "Energies are from the Fermi level, and states are counted down to −12 eV, or −17 for Ba 5p, Ge 4s and Ge 4p. A shell may have gaps between its marks, so its centre is a mean and needn't be a level. Weight in a distant band can pull a mark far out, and the centre too.", "Densities of states are of both spins, and are converged to about 5%, except beside narrow peaks and in dips. Those at the Fermi level are averaged over about 0.1 eV, so beside a steep edge they take in its tail.", "The rest of the states lies in shells that aren't named, such as most elements' outer s, or in no orbital, as between the atoms. Most metals' empty p shells aren't projected on, so their neighbours' counts and shares take in part of that weight.", "The empty d shell of Ba is projected on for the shares, and not for the counts.", "The d shell of Ba is wide enough to take in part of the neighbours' states, so its weight at the Fermi level can be too high.", "These states are calculated without spin–orbit coupling, which would split Ba 5p and Pt 5d."], "values": {"filled_shells": {"Ba 5p": {"electrons_per_atom": 6.0, "centre_eV": -13.63, "lower_mark_eV": -14.0, "upper_mark_eV": -12.4}, "Pt 5d": {"electrons_per_atom": 9.1, "centre_eV": -3.55, "lower_mark_eV": -5.7, "upper_mark_eV": -1.8}, "Ge 4s": {"electrons_per_atom": 1.5, "centre_eV": -9.34, "lower_mark_eV": -11.1, "upper_mark_eV": -2.9}, "Ge 4p": {"electrons_per_atom": 3.0, "centre_eV": -4.06, "lower_mark_eV": -7.1, "upper_mark_eV": -0.8}}, "states_at_the_fermi_level_per_eV_per_atom": 0.44, "mean_states_per_eV_per_atom_in_ranges_from_the_fermi_level": {"−1.5 to 0 eV": 0.39, "−0.3 to 0 eV": 0.52, "0 to 0.3 eV": 0.41, "0 to 1.5 eV": 0.45}, "shares_at_the_fermi_level_percent": {"Pt 5d": 39, "Ge 4p": 29, "Ba 5d": 15, "Ge 4s": 4, "the rest": 13}, "states_at_the_fermi_level_per_eV_per_atom_of_its_element": {"Ba 5d": 0.39, "Pt 5d": 0.35, "Ge 4s": 0.05, "Ge 4p": 0.38}}, "structure": {"cell": {"a": 15.486, "b": 4.227, "c": 8.051, "beta": 112.78}, "sites": [["Ba", "4i", 0.1611, 0, 0.0773], ["Pt", "4i", 0.0292, 0, 0.3462], ["Pt", "4i", 0.3202, 0, 0.5757], ["Pt", "4i", 0.3964, 0, 0.3055], ["Ge", "4i", 0.172, 0, 0.6285], ["Ge", "4i", 0.4811, 0, 0.8215]], "relaxed_in": "r²SCAN", "starting_structure": "a calculated one from the Alexandria database"}, "ground_state": {"method": "r²SCAN", "program": "our DFT code", "energy_above_hull_meV_per_atom": 72, "magnetic_order": "none"}, "notes_on_the_results": {"notes": ["Within 1.5 eV of the Fermi level the density of states, per eV and atom and averaged over about 0.1 eV, is highest (0.57) at −0.30 eV. Within 1.5 eV of the Fermi level it is lowest (0.26) at −0.65 eV."]}, "run_times": {"this_property": ["Our DFT code, r²SCAN single point with density of states, 2 runs (12 atoms, 405 k-points, 2,304-point k-mesh for the density of states): 2.6 min each on 16 vCPUs (Intel Xeon).", "Of these, the runs added for the analysis of the shells (methods run: r²SCAN) used 42 vCPU-minutes.", "Of these, the runs added for the analysis of the Fermi level (methods run: r²SCAN) used 42 vCPU-minutes.", "A calculation may also rest on runs that weren't added for it."]}}